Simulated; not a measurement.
{"conductor": "CuAl2 (θ phase)", "boundary": "(102)[010] symmetric tilt boundary", "disorientation_deg": 44, "series": ["The resistance of grain boundaries in CuAl2 (θ phase): symmetric tilt about [010]", "The resistance of grain boundaries in CuAl2 (θ phase): twins by 180° about the boundary's normal", "The resistance of the (102)[010] symmetric tilt boundary in θ phase conductors"], "method": "Landauer transmission at zero bias between two semi-infinite perfect crystals, from plane-wave PAW DFT in our DFT code, in r²SCAN, PBEsol and LAK (the meta-GGA of Lebeda, Aschebrock and Kümmel), all on one structure. The junction's potential comes from a slab of 260 atoms, with about 15 Å or more of each crystal, k-points that span 57 Å or more, Fermi–Dirac occupations at 300 K and no search for lower electronic states. Each crystal's potential comes from a bulk run of its own. The plane waves fade out smoothly around 450 eV in r²SCAN, 360 eV in PBEsol and 570 eV in LAK. The conductance per area, G, is averaged over the electrons' energies at 300 K, with the atoms at rest, and is summed over 483 inequivalent k-points in r²SCAN, which the program refined. With G₁ and G₂ the perfect crystals' ballistic conductances, the specific resistance is 1/G − (1/G₁ + 1/G₂)/2, a formula that takes the arriving electrons' directions to be randomised. 1 fΩ m² is 10⁻¹⁵ Ω m². In r²SCAN, PBEsol and LAK we left out the program's second self-consistent run, at 300 K and on refined k-points.", "structure_found_by": "The clean boundary is flat, ordered and at 0 K. 2,251 trials on interatomic potentials, ranked by the learned potential PET-MAD, proposed its forms, at the crystal's own composition. r²SCAN relaxed the best in a periodic bicrystal, whose boundaries are about 12 Å apart, and this is the lowest that ended soundly, or the simplest that ties with it. It was then set between two perfect crystals at r²SCAN's lattice, which were held at the offset of that bicrystal's grains, and r²SCAN relaxed the 19 Å between them again, in a slab with about 7 Å or more of each.", "tests": "On 15 ordered grain boundaries in 11 conductors, 25 Å of each crystal in the slab changed the resistance by at most 0.5%. Relaxing a region about 10 Å thicker around each of those boundaries changed its resistance by at most 2%. As a second code, SIESTA with TBtrans repeated 200 of our smaller ordered boundaries in PBEsol, on the same structures and by the same formula. Of those, 95 had a guest, and 183 were drawn at random. It gave no result on 2 more. Our DFT code's whole resistance differed from SIESTA's by a median 1.3%, and by at most 20%.", "lab_check": "We found no usable measurement of the resistance of a boundary or fault in such a compound. On elemental metals' clean boundaries this method missed its lab check, as in earlier studies, since real polycrystals resisted up to several times as much.", "doubts": ["Some of these results are doubtful; see the notes after them."], "results": {"r²SCAN": {"specific_resistance_fOhm_m2": 0.815, "conductance_per_fOhm_m2": 0.5623, "perfect_crystal's_ballistic_conductance_per_fOhm_m2": 1.04, "percent_of_channels_reflected": 45.8, "program's_estimate_of_the_k_sum's_error_in_the_conductance_percent": 0.8}, "PBEsol": {"specific_resistance_fOhm_m2": 0.738, "conductance_per_fOhm_m2": 0.5984, "perfect_crystal's_ballistic_conductance_per_fOhm_m2": 1.07, "percent_of_channels_reflected": 44.2, "program's_estimate_of_the_k_sum's_error_in_the_conductance_percent": 0.9}, "LAK": {"specific_resistance_fOhm_m2": 0.848, "conductance_per_fOhm_m2": 0.546, "perfect_crystal's_ballistic_conductance_per_fOhm_m2": 1.02, "percent_of_channels_reflected": 46.3, "program's_estimate_of_the_k_sum's_error_in_the_conductance_percent": 0.8}}, "range_across_methods_as_percent_of_their_mean": 13.8, "resistivity_that_one_such_boundary_across_a_line_every_10_nm_would_add_uOhm_cm": {"r²SCAN": 8.15, "PBEsol": 7.38, "LAK": 8.48}, "copper_calculated_likewise": {"boundary": "Σ5 (210)[001] symmetric tilt boundary", "specific_resistance_fOhm_m2": {"r²SCAN": 0.142, "PBEsol": 0.14, "LAK": 0.146}, "this_boundary's_over_that": {"r²SCAN": 5.7, "PBEsol": 5.3, "LAK": 5.8}}, "the_boundary": {"about": "In r²SCAN, for the clean boundary in the periodic bicrystal. A bond joins unlike atoms within 3.2 Å. An atom is disturbed if its neighbours lie, as a root mean square, over a tenth of the shortest bond from their places in either grain.", "lattice_constants_A": [6.001, 6.001, 4.8], "energy_J_m2": 0.357, "excess_volume_A3_per_A2": -0.06, "repeat's_area_A2": 77.6, "the_boundary's_plane_is": "a glide plane", "disturbed_atoms_per_nm2": 36.1, "net_bonds_missing_per_nm2": -5.2, "shortest_distances_A": {"bicrystal": {"Al–Al": 2.63, "Al–Cu": 2.42, "Cu–Cu": 2.4}, "bulk": {"Al–Al": 2.7, "Al–Cu": 2.56, "Cu–Cu": 2.4}}}, "its_electrons": {"method": "r²SCAN", "percent_reflected_at_0.15_eV_below_the_Fermi_level_at_it_and_0.15_eV_above": [44, 46, 48], "least_and_most_Bader_charge_e": {"between_the_crystals": {"Al": [0.95, 1.23], "Cu": [-2.33, -1.57]}, "in_the_lower_crystal": {"Cu": -2.11, "Al": 1.06}}}, "structure": {"repeat_in_the_plane_A": [[6.0014, 0.0, 0.0], [0.0, 12.9269, 0.0]], "lower_crystal": {"fills_the_heights_below_A": 2.931, "vectors_A": [[6.0014, 0.0, 0.0], [0.0, 12.9269, 0.0], [-3.0007, 3.6773, 1.1142]], "atoms_A": [["Cu", 1.5, -0.891, 3.867], ["Cu", 1.5, 0.0, 6.096], ["Al", 5.457, -2.224, 3.108], ["Al", 0.545, -2.344, 5.741], ["Al", 2.456, -3.235, 3.513], ["Al", 3.545, -1.333, 5.336]]}, "atoms_between_A": [["Al", 3.547, 4.23, 3.098], ["Al", 5.455, 10.694, 3.098], ["Al", 0.557, 3.22, 3.503], ["Al", 2.443, 9.684, 3.503], ["Cu", 1.505, 5.566, 3.866], ["Cu", 1.496, 12.029, 3.866], ["Al", 0.54, 7.913, 4.217], ["Al", 2.461, 1.449, 4.217], ["Al", 3.548, 6.893, 4.623], ["Al", 5.454, 0.43, 4.623], ["Cu", 4.482, 9.249, 4.97], ["Cu", 4.52, 2.785, 4.97], ["Al", 3.544, 11.592, 5.327], ["Al", 5.458, 5.128, 5.327], ["Al", 0.528, 10.576, 5.734], ["Al", 2.473, 4.112, 5.734], ["Cu", 1.509, -0.014, 6.09], ["Cu", 1.491, 6.45, 6.09], ["Al", 0.572, 2.334, 6.435], ["Al", 2.428, 8.797, 6.435], ["Al", 5.439, 7.801, 6.824], ["Al", 3.563, 1.337, 6.824], ["Cu", 4.527, 3.671, 7.198], ["Cu", 4.475, 10.135, 7.198], ["Al", 3.519, 6.015, 7.543], ["Al", 5.483, 12.478, 7.543], ["Al", 2.465, 11.466, 7.976], ["Al", 0.536, 5.003, 7.976], ["Cu", 1.433, 7.359, 8.318], ["Cu", 1.568, 0.895, 8.318], ["Al", 2.475, 3.245, 8.649], ["Al", 0.526, 9.708, 8.649], ["Al", 5.598, 2.22, 9.051], ["Al", 3.405, 8.683, 9.051], ["Cu", 4.532, 11.033, 9.439], ["Cu", 4.47, 4.569, 9.439], ["Al", 5.309, 6.906, 9.647], ["Al", 3.693, 0.442, 9.647], ["Al", 2.354, 5.895, 10.122], ["Al", 0.647, 12.359, 10.122], ["Cu", 1.691, 1.856, 10.609], ["Cu", 1.309, 8.32, 10.609], ["Al", 2.508, 10.567, 10.86], ["Al", 0.493, 4.103, 10.86], ["Al", 3.947, 2.846, 11.206], ["Al", 5.055, 9.31, 11.206], ["Cu", 4.81, 11.76, 11.784], ["Cu", 4.192, 5.297, 11.784], ["Al", 0.0, 6.884, 12.191], ["Al", 3.001, 0.421, 12.191], ["Al", 3.001, 7.608, 12.191], ["Al", 0.0, 1.145, 12.191], ["Cu", 1.809, 5.297, 12.599], ["Cu", 1.191, 11.76, 12.599], ["Al", 2.054, 2.846, 13.177], ["Al", 0.947, 9.31, 13.177], ["Al", 5.509, 4.103, 13.523], ["Al", 3.493, 10.567, 13.523], ["Cu", 4.31, 1.856, 13.774], ["Cu", 4.692, 8.32, 13.774], ["Al", 3.647, 5.895, 14.261], ["Al", 5.355, 12.359, 14.261], ["Al", 2.309, 0.442, 14.735], ["Al", 0.692, 6.906, 14.735], ["Cu", 1.469, 11.033, 14.944], ["Cu", 1.531, 4.569, 14.944], ["Al", 2.597, 8.683, 15.331], ["Al", 0.404, 2.22, 15.331], ["Al", 5.475, 9.708, 15.734], ["Al", 3.527, 3.245, 15.734], ["Cu", 4.434, 0.895, 16.065], ["Cu", 4.568, 7.359, 16.065], ["Al", 3.537, 11.466, 16.407], ["Al", 5.465, 5.003, 16.407], ["Al", 2.482, 6.015, 16.84], ["Al", 0.518, 12.478, 16.84], ["Cu", 1.526, 10.135, 17.184], ["Cu", 1.475, 3.671, 17.184], ["Al", 2.439, 1.337, 17.559], ["Al", 0.562, 7.801, 17.559], ["Al", 3.573, 8.797, 17.948], ["Al", 5.429, 2.334, 17.948], ["Cu", 4.492, -0.014, 18.293], ["Cu", 4.51, 6.45, 18.293], ["Al", 5.473, 10.576, 18.649], ["Al", 3.529, 4.112, 18.649], ["Al", 2.457, 11.592, 19.055], ["Al", 0.544, 5.128, 19.055], ["Cu", 1.519, 9.249, 19.413], ["Cu", 1.482, 2.785, 19.413], ["Al", 2.453, 6.893, 19.759], ["Al", 0.547, 0.43, 19.759], ["Al", 5.462, 7.913, 20.165], ["Al", 3.54, 1.449, 20.165], ["Cu", 4.497, 5.566, 20.517], ["Cu", 4.505, 12.029, 20.517], ["Al", 5.444, 3.22, 20.879], ["Al", 3.558, 9.684, 20.879], ["Al", 2.454, 4.23, 21.285], ["Al", 0.546, 10.694, 21.285]], "upper_crystal": {"fills_the_heights_above_A": 21.452, "vectors_A": [[-6.0014, 0.0, 0.0], [0.0, -12.9269, 0.0], [3.0007, -3.6773, 1.1142]], "atoms_A": [["Cu", 4.501, 0.891, 16.059], ["Cu", 4.501, 0.0, 18.287], ["Al", 0.545, 2.224, 15.299], ["Al", 5.457, 2.344, 17.932], ["Al", 3.545, 3.235, 15.704], ["Al", 2.456, 1.333, 17.528]]}}, "notes_on_the_results": {"doubts": ["Its disturbed atoms lie in separate layers, or spread over more than 9 Å, so it may include a fault beside the named boundary, and its values are those of the whole."]}, "run_times": ["r²SCAN relaxation between two leads, in our DFT code (176 atoms): 54 s on 32 vCPUs (AMD EPYC).", "r²SCAN transmission in our DFT code (260 atoms): 181 s on one H100.", "PBEsol transmission in our DFT code (260 atoms): 119 s on one H100.", "LAK transmission in our DFT code (260 atoms): 216 s on one H100."]}